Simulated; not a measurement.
{"formula": "Li2PdO2", "space_group": "Immm", "property": "orbital make-up of the electronic states", "method": {"name": "r²SCAN, with Löwdin's projections of the states", "program": "our DFT code", "known_error": "In our tests on 61 crystals, our DFT code and VASP agreed within 0.05 eV on a centre and 1 point on a share nine times in ten, but another choice of orbitals often changes a share by 10 to 60% of itself, and typically moves a centre by 0.1 eV, or by 0.3 for an early metal's d and 0.7 for a metal's p."}, "notes": ["Our DFT code projects the states on free atoms' orbitals, made orthogonal by Löwdin's method, and our own script averages over energy, so counts and shares are approximate.", "A shell's centre is the mean energy of the middle 80% of its filled states, over all its element's atoms, and its marks are the means around their 10% and 90% points. Its count includes its share of the bonds, so a formally empty shell has one too.", "What a shell has below the lowest energy that is counted, as in the 2s bands of N, O and F, is left out, so its count can be short.", "Energies are from the valence-band top, and states are counted down to −12 eV. A shell may have gaps between its marks, so its centre is a mean and needn't be a level. Weight in a distant band can pull a mark far out, and the centre too.", "The shares of the highest filled and the lowest empty state are means over any states that are degenerate with them. Those within 0.3 eV can differ, since a flatter band nearby can outweigh that state.", "The rest of the states lies in shells that aren't named, such as most elements' outer s, or in no orbital, as between the atoms. Most metals' empty p shells aren't projected on, so their neighbours' counts and shares take in part of that weight.", "The remaining notes are on the crystal's structure and ground state.", "In our tests on compounds of Rh, Ir, Pd, Pt or Au with oxygen or a halogen, the gap in r²SCAN was typically 30 to 50% narrower than HSE06's, which may itself be too wide."], "values": {"filled_shells": {"Pd 4d": {"electrons_per_atom": 8.6, "centre_eV": -2.23, "lower_mark_eV": -5.4, "upper_mark_eV": -0.4}, "O 2p": {"electrons_per_atom": 5.2, "centre_eV": -3.58, "lower_mark_eV": -5.6, "upper_mark_eV": -0.7}}, "shares_within_0.3_eV_of_the_valence_band_top_percent": {"Pd 4d": 54, "O 2p": 42, "the rest": 3}, "shares_within_0.3_eV_of_the_conduction_band_bottom_percent": {"Pd 4d": 55, "O 2p": 31, "the rest": 14}, "shares_of_the_highest_filled_state_percent": {"Pd 4d": 52, "O 2p": 46, "the rest": 2}, "shares_of_the_lowest_empty_state_percent": {"Pd 4d": 57, "O 2p": 26, "the rest": 17}}, "structure": {"cell": {"a": 2.991, "b": 3.743, "c": 9.203}, "sites": [["Li", "4i", 0, 0, 0.2992], ["Pd", "2a", 0, 0, 0], ["O", "4j", 0.5, 0, 0.1509]], "relaxed_in": "r²SCAN", "starting_structure": "a measured one from the Crystallography Open Database"}, "ground_state": {"method": "r²SCAN", "program": "our DFT code", "energy_above_hull_meV_per_atom": 0, "magnetic_order": "none"}, "run_times": {"this_property": ["Our DFT code, r²SCAN single point with density of states (5 atoms, 9×9×9 k-mesh, 19×19×19 k-mesh for the density of states): 8 s on 16 vCPUs (AMD EPYC)."]}}